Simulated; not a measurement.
{"formula": "Cs3(B12H12)Cl", "space_group": "R-3m", "property": "effective masses", "method": {"name": "r²SCAN without spin–orbit coupling or phonons, as the bare bands' conductivity masses, averaged over each edge's carriers at 300 K", "program": "The DFT code and BoltzTraP2 26.3.1", "known_error": "We have no test on bands as narrow as its holes', whose masses depend strongly on the functional, and whose real carriers often hop as small polarons, while in our tests the electrons' masses of 12 semiconductors were 8% off HSE06's."}, "notes": ["A carrier's mass is the harmonic mean over directions.", "The distance to the next band is the least at one k-point, among the states within 0.1 eV of the edge.", "Coordinates of k are in the reciprocal axes of the conventional cell.", "The remaining notes are on the crystal's structure and ground state.", "The gap in r²SCAN is typically 20 to 30% too narrow, by our tests."], "values": {"electron_mass_mₑ": 0.44, "electron_masses_by_direction_mₑ": {"in the ab plane": 0.42, "along c": 0.49}, "electron_density_of_states_mass_mₑ": 0.44, "effective_density_of_conduction_states_at_300_K_per_cm3": 7.2e+18, "conduction_bottom_at": "Γ", "distance_to_the_next_conduction_band_eV": 0.36, "hole_mass_mₑ": 3.7, "hole_masses_by_direction_mₑ": {"in the ab plane": 3.5, "along c": 4.1}, "hole_density_of_states_mass_mₑ": 14, "effective_density_of_valence_states_at_300_K_per_cm3": 1.3e+21, "valence_top_at": "zone-boundary point k = (0.5, 0, 0.5)", "distance_to_the_next_valence_band_eV": 0.0}, "structure": {"cell": {"a": 10.387, "c": 11.784}, "sites": [["Cs", "9d", 0.5, 0, 0.5], ["B", "18h", 0.0569, 0.9431, 0.3862], ["B", "18h", 0.0922, 0.9078, 0.5271], ["H", "18h", 0.0976, 0.9024, 0.306], ["H", "18h", 0.1575, 0.8425, 0.5473], ["Cl", "3a", 0, 0, 0]], "relaxed_in": "r²SCAN", "starting_structure": "a calculated one from the Materials Project"}, "ground_state": {"method": "r²SCAN", "program": "dft", "energy_above_hull_meV_per_atom": 0, "magnetic_order": "none"}, "run_times": {"this_property": ["r²SCAN single point with band energies, 5 runs (28 atoms, 32 k-points): from 8 s (bands at 26 k-points) to 34 s (bands at 320 k-points) on 16 vCPUs (AMD EPYC), summing to 91 s.", "BoltzTraP2, band interpolation and Boltzmann transport (28 atoms, 7 bands, 414 irreducible k-points): 6 s on 4 vCPUs (AMD EPYC).", "Together these used 25 vCPU-minutes."]}}